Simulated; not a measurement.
{"formula": "LiBaYBr6", "space_group": "P-31c", "property": "refractive index and optical absorption", "method": {"name": "r²SCAN+rVV10 by independent particles, moved to HSE06's gap, without excitons, local fields, phonons or spin–orbit coupling", "program": "dft", "known_error": "In our tests on 54 crystals with direct gaps over 1.2 eV, it missed the refractive index measured below the gap by 3% on average, while Abbe numbers were about a quarter too high, and absorption near the edge was often only half the measured."}, "notes": ["The onsets rest on HSE06's gap, which is too narrow in such halides, and leave out excitons, which lower a real edge and so take back part of that error. In our tests on five, that gap lay from 1.5 eV under the measured edge of absorption to 0.3 above it.", "The remaining notes are on the crystal's structure and ground state.", "The gap of a halide in r²SCAN+rVV10 is typically 25 to 35% too narrow, by our tests."], "caution": "Some of these results are doubtful; see the notes after them.", "structure": {"cell": {"a": 7.122, "c": 13.748}, "sites": [["Li", "2c", "1/3", "2/3", 0.25], ["Ba", "2b", 0, 0, 0], ["Y", "2d", "2/3", "1/3", 0.25], ["Br", "12i", 0.006, 0.3712, 0.1344]], "relaxed_in": "r²SCAN+rVV10", "starting_structure": "a calculated one from the Alexandria database"}, "values": {"refractive_index_at_long_wavelengths": 1.8, "electronic_permittivity": 3.22, "refractive_index_at_589_nm": 1.83, "birefringence_at_long_wavelengths": 0.006, "birefringence_at_589_nm": 0.006, "abbe_number": 31, "onset_of_direct_absorption_at_1_per_μm_eV": 5.68, "onset_above_band_gap_eV": 0.08, "onset_of_direct_absorption_at_10_per_μm_eV": 5.79, "direct_absorption_at_589_nm_per_μm": 0, "efficiency_of_an_ideal_solar_cell_0.5_μm_thick_by_direct_absorption_percent": 0.0}, "ground_state": {"method": "r²SCAN+rVV10", "program": "dft", "energy_above_hull_meV_per_atom": 38, "magnetic_order": "none"}, "notes_on_the_results": {"notes": ["Every transition is moved up by 0.77 eV, which makes the least direct gap 5.63 eV, as in HSE06. The band gap in HSE06 is 5.60 eV, and without phonons nothing is absorbed between the two.", "The transition across r²SCAN+rVV10's least direct gap, at M, is forbidden or nearly so: its Kane energy 2|p|²/m is under 0.01 eV. The first transition at that point whose mean Kane energy is 1 eV or more lies 0.33 eV higher.", "Up to 13 eV, the mean ε₂, smoothed by 0.1 eV, has peaks of 4.1 at 6.2 eV and 5.1 at 8.3 eV.", "Spin–orbit coupling, which is left out, narrows the least direct gap by 0.06 eV, and may move the onsets by as much."]}, "run_times": {"this_property": ["HSE06 single point with band energies (18 atoms, 12 k-points, bands at 4 k-points): 44 s on 16 vCPUs (Intel Xeon).", "r²SCAN+rVV10 single point with independent-particle optics (18 atoms, 32 k-points, 190 bands, k·p interpolation between the k-points): 1.8 min on 4 vCPUs (Intel Xeon).", "r²SCAN+rVV10 single point with independent-particle optics (18 atoms, 32 k-points, 1 k-point for the optics, 76 empty bands): 47 s on 4 vCPUs (Intel Xeon).", "Together these used 22 vCPU-minutes."]}}